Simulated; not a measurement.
{"formula": "CoPt3", "space_group": "Pm-3m", "property": "the elastic constants, and the bulk, shear and Young's moduli, in HSE06", "method": {"name": "small strains in HSE06, starting from the crystal as relaxed in HSE06", "program": "dft", "run_in": "HSE06", "in_general": "The crystal is relaxed in HSE06, with D3 dispersion if its ground state is in HSE06+D3 or has layers, chains or molecules, and strained slightly along each independent direction, in its magnetic order. Each cell's atoms are relaxed on a coarse k-mesh, and r²SCAN's change of stress on a fine one corrects for that, except in magnetic, correlated or nearly gapless insulators. The moduli are Hill's means at 0 K. The DFT code relaxes the crystal and each strained cell's atoms, and gives the stresses. Our own scripts combine them and fit the constants.", "caveats": ["Those differ slightly, which adds to the error of any difference between the runs, and can by itself fail a check."]}, "caution": "Some of these results are doubtful; see the notes after them.", "values": {"bulk_modulus_in_HSE06_in_GPa": 228, "shear_modulus_in_HSE06_in_GPa": 89, "Young's_modulus_in_HSE06_in_GPa": 237}, "structure": {"cell": {"a": 3.883}, "sites": [["Co", "1a", 0, 0, 0], ["Pt", "3c", 0, 0.5, 0.5]], "relaxed_in": "HSE06", "starting_structure": "a measured one from the Crystallography Open Database"}, "notes_on_the_results": {"notes": ["The DFT code strained the relaxed crystal in HSE06. Its largest moment is 2.51 μB. Its stresses are corrected for a coarse k-mesh by runs of r²SCAN. r²SCAN has next to no gap there, so that correction is rough. HSE06 is poor for d metals. In a magnetic alloy or element, HSE06 has several states of the d orbitals, and one of lower symmetry may lie below this one. In our tests in HSE06 one did in four of eight such metals, by 0.04 to 0.21 eV per atom.", "Elastic constants in GPa (atoms relaxed under strains of about 2%): C₁₁ = 307, C₁₂ = 188, C₄₄ = 117.", "A polycrystal, by Hill's mean: bulk modulus 228 GPa, shear modulus 89.3 GPa, Young's modulus 237 GPa, Poisson's ratio 0.33.", "With 686 k-points on the coarse mesh in place of 500, the bulk and shear moduli are 228 and 90.4 GPa, and single strains' stiffnesses move by up to 2%.", "Held at the hybrid's lattice and not its own, and with its atoms relaxed, r²SCAN gives a bulk modulus of 231 GPa and a shear modulus of 92.2 GPa."], "on_the_method": {"caveats": ["The DFT code strained the relaxed crystal in HSE06. Its largest moment is 2.51 μB. Its stresses are corrected for a coarse k-mesh by runs of r²SCAN.", "With 686 k-points on the coarse mesh in place of 500, the bulk and shear moduli are 228 and 90.4 GPa, and single strains' stiffnesses move by up to 2%.", "r²SCAN has next to no gap there, so that correction is rough. HSE06 is poor for d metals. In a magnetic alloy or element, HSE06 has several states of the d orbitals, and one of lower symmetry may lie below this one. In our tests in HSE06 one did in four of eight such metals, by 0.04 to 0.21 eV per atom."]}}, "run_times": {"this_calculation": ["r²SCAN relaxation in a fixed cell for the elastic constants, 3 runs (4 atoms, 19×19×19 k-mesh, spin-polarised, 1 step): 34 to 69 s each on 16 vCPUs (AMD EPYC), summing to 2.8 min.", "HSE06 relaxation in a fixed cell for the elastic constants, 3 runs (4 atoms, 500 k-points, spin-polarised, 1 step): 53 s to 3.2 min each on 16 vCPUs, summing to 5.7 min.", "r²SCAN single point for the elastic constants, 5 runs (4 atoms, spin-polarised): from 14 s (500 k-points) to 34 s (686 k-points) on 4 vCPUs (Intel Xeon), summing to 2.2 min.", "r²SCAN single point for the elastic constants (4 atoms, 19×19×19 k-mesh, spin-polarised): 79 s on 4 vCPUs (Intel Xeon).", "r²SCAN single point for the elastic constants, 2 runs (4 atoms, 19×19×19 k-mesh, spin-polarised): 94 to 95 s each on 16 vCPUs (Intel Xeon).", "HSE06 single point for the elastic constants, 2 runs (4 atoms, 686 k-points, spin-polarised): 2.9 min each on 16 vCPUs (AMD EPYC).", "Together these used 4.9 vCPU-hours."]}}